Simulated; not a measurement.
{"formula": "NaNbO3", "space_group": "R3c", "property": "electronic permittivity and Born charges", "method": {"name": "HSE06 perturbation theory, with the ions held, on the structure from r²SCAN", "program": "dft", "known_error": "In our tests of HSE06 on 19 crystals without moments, the electronic permittivity was typically 2% from the measured one, and at worst 35% too low."}, "notes": ["The indices and the reflectance, at normal incidence, hold well below the gap and above the vibrations, and the polarisability is by Clausius and Mossotti's relation. A single permittivity is a mean over directions, and the single index and the reflectance follow from the mean electronic permittivity. The principal indices are listed lowest first, and the birefringence is their spread.", "Tensors have x along a and y in the plane of a and b, and a Born tensor is that of the atom at its site's listed position, with a row for each direction of the field.", "The structure's stability wasn't tested in HSE06.", "The remaining notes are on the crystal's structure and ground state.", "In a wide-gap oxide of Ti, V, Nb, Ta, Mo or W, the gap in r²SCAN is typically 0 to 15% below the measured edge of absorption, by our tests."], "structure": {"cell": {"a": 5.488, "c": 13.77}, "sites": [["Na", "6a", 0, 0, 0], ["Nb", "6a", 0, 0, 0.2396], ["O", "18b", 0.0988, 0.3366, 0.3066]], "relaxed_in": "r²SCAN", "starting_structure": "a measured one from the Crystallography Open Database"}, "values": {"electronic_permittivity": 4.43, "refractive_index": 2.1, "principal_refractive_indices": [2.049, 2.131, 2.131], "birefringence": 0.082, "reflectance_below_the_gap": 0.126, "electronic_polarisability_Å3_per_formula_unit": 7.62, "electronic_permittivity_tensor": [[4.54, 0, 0], [0, 4.54, 0], [0, 0, 4.2]], "born_charges_e": [{"site": "Na", "mean": 1.11, "tensor": [[1.12, 0.1, 0], [-0.1, 1.12, 0], [0, 0, 1.08]]}, {"site": "Nb", "mean": 7.38, "tensor": [[7.7, 1.04, 0], [-1.04, 7.7, 0], [0, 0, 6.73]]}, {"site": "O", "mean": -2.83, "tensor": [[-1.44, 0.16, 0.06], [0.22, -4.45, -1.98], [0.05, -1.87, -2.6]]}]}, "ground_state": {"method": "r²SCAN", "program": "dft", "energy_above_hull_meV_per_atom": 0, "magnetic_order": "none"}, "run_times": {"this_property": ["HSE06 single point (10 atoms, 3×3×3 k-mesh): 7 s on 16 vCPUs (AMD EPYC).", "HSE06 DFPT permittivity and Born charges with their ground state (10 atoms, 3×3×3 k-mesh, further k-points of its own for the field's response): 26 s on 16 vCPUs (AMD EPYC).", "Together these used 8.8 vCPU-minutes."]}}